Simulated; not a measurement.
{"formula": "RbPbPaO5", "space_group": "C2/c", "property": "relaxed structure and formation energy", "method": {"name": "r²SCAN", "program": "dft", "known_error": "On compounds of Pa to Cm in our tests, with or without rVV10, it missed over 50 measured formation enthalpies by 0.07 to 0.08 eV per atom and 147 volumes by 2.2% on average. Its competing phases and elements may have used any of our builds. Put on one zero, their energies agreed within 0.13 meV per atom in nine of ten, but about one magnetic run in fifty ended in another state."}, "notes": ["A learned potential took the relaxation's first steps, and DFT finished it. No distortion of lower symmetry was looked for, except any that an order of spins or orbitals brings, so the crystal may be unstable against one.", "The values with spin–orbit coupling rest on a further run, with no atom moved. All the others leave it out. With Pa to Cm we haven't tested the coupling's effect on the formation energy against measurement, and it can differ much between functionals and between programs.", "The hull is built from a list of measured and predicted phases of these elements, in the same method. Most of those were relaxed by a learned potential and then loosely by DFT, which in a few left the potential's cell as it was.", "In our tests the cohesive energies of Th to Cm missed by up to 1 eV per atom.", "Without spin–orbit coupling, which lowers free atoms of Tl, Pb, Bi and Po, the cohesive energy is too high.", "A label such as O1 counts that element's sites, in the structure's order.", "The formation energy is relative to bcc Rb, fcc Pb, tetragonal Pa and O₂ molecules.", "Our list of phases has no other structure of this formula, so none was compared.", "Few compounds of Pa have been made, so a missing competing phase is likelier than usual.", "Protactinium has no stable isotope, so this crystal is radioactive.", "Where empty 5f levels set the gap, that in r²SCAN can be far narrower than a hybrid functional's, and we haven't tested it against measurement.", "With spin–orbit coupling a gap in r²SCAN is usually too narrow, so it needn't be nearer the real one than the gap without."], "structure": {"cell": {"a": 7.752, "b": 10.45, "c": 8.24, "beta": 113.91}, "sites": [["Rb", "4e", 0, 0.3275, 0.25], ["Pb", "4e", 0, 0.6865, 0.25], ["Pa", "4a", 0, 0, 0], ["O", "4e", 0, 0.0533, 0.25], ["O", "8f", 0.0899, 0.1958, 0.5983], ["O", "8f", 0.2082, 0.4351, 0.9127]], "relaxed_in": "r²SCAN", "before_relaxation": {"source": "a calculated one from the Alexandria database", "space_group": "C2/c", "cell": {"a": 7.907, "b": 10.564, "c": 8.335, "beta": 114.66}, "sites": [["Rb", "4e", 0, 0.3256, 0.25], ["Pb", "4e", 0, 0.6863, 0.25], ["Pa", "4a", 0, 0, 0], ["O", "4e", 0, 0.0499, 0.25], ["O", "8f", 0.0858, 0.1959, 0.5958], ["O", "8f", 0.211, 0.4374, 0.9071]]}}, "values": {"formation_energy_eV_per_atom": -2.358, "energy_above_hull_meV_per_atom": 101, "cohesive_energy_eV_per_atom": 5.38, "band_gap_eV": 1.86, "gap_is_direct": true, "least_direct_gap_eV": 1.86, "density_g_per_cm3": 6.57, "volume_Å3_per_atom": 19.07, "magnetic_order": "none", "formation_energy_with_spin_orbit_eV_per_atom": -2.348, "band_gap_with_spin_orbit_eV": 1.65, "least_direct_gap_with_spin_orbit_eV": 1.65, "dimensions_of_bonding": 3, "is_polar": false, "nearest_neighbours_Å": {"Pb–O": 2.07, "Pa–O": 2.13, "Rb–O": 2.87}, "neighbours": {"Rb": "7 O at 2.87 to 3.00 Å", "Pb": "4 O at 2.07 Å [PbO₄ tetrahedron, angles 104 to 113°]", "Pa": "6 O (2 at 2.13, 2 at 2.19 and 2 at 2.21 Å) [PaO₆ octahedron]", "O1": "2 Pa at 2.13 Å (150° apart) and 1 Rb at 2.87 Å", "O2": "1 Pb at 2.07 Å, 1 Pa at 2.21 Å and 2 Rb at 2.92 and 3.00 Å", "O3": "1 Pb at 2.07 Å, 1 Pa at 2.19 Å and 1 Rb at 2.97 Å"}, "shortest_distances_of_other_pairs_Å": {"Rb–Pb": 3.75, "Pb–Pa": 3.87, "Rb–Pa": 3.99}, "lowest_mixture_of_other_formulas": [{"formula": "RbPaO3", "space_group": "Pm-3m", "share_of_atoms": 0.625, "formation_energy_eV_per_atom": -3.357, "structure_is_from": "the Materials Project"}, {"formula": "PbO2", "space_group": "P4_2/mnm", "share_of_atoms": 0.375, "formation_energy_eV_per_atom": -0.964, "structure_is_from": "the Materials Project"}], "energy_above_that_mixture_meV_per_atom": 101}, "notes_on_the_results": {"notes": ["Through its 4 O, Pb shares corners with 4 Pa. Through its 6 O, Pa shares corners with 4 Pb and 2 Pa (Pa–O–Pa 150°). That count leaves out Rb.", "No moments survive from a start with parallel spins.", "The band gap is direct, at Γ."]}, "run_times": {"relaxation_and_ground_state": ["The learned potential PET-MAD, first guess at the structure, which DFT may not use (16 atoms): 14 s on 4 vCPUs (AMD EPYC).", "r²SCAN single point, 2 runs (16 atoms): 11 s (3×3×3 k-mesh) and 27 s (30 k-points, spin-polarised) on 4 vCPUs (Intel Xeon).", "r²SCAN single point (16 atoms, 144 k-points): 16 s on 16 vCPUs (Intel Xeon).", "r²SCAN relaxation (16 atoms, 30 k-points, 7 steps): 5 s on 16 vCPUs (AMD EPYC).", "r²SCAN single point with band energies (16 atoms, 36 k-points, bands at 88 k-points): 9 s on 16 vCPUs (Intel Xeon).", "r²SCAN single point with band energies (16 atoms, 36 k-points, bands at 5 k-points): 19 s on 4 vCPUs (Intel Xeon).", "r²SCAN+SOC single point with band energies, 2 runs (16 atoms, 3×3×3 k-mesh): 9 s (bands at 11 k-points) and 15 s (with a search for the band edges over many further k-points) on 16 vCPUs (Intel Xeon).", "Together these used 19 vCPU-minutes."]}}